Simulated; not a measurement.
{"formula": "CaSiO3", "space_group": "P2_1/c", "property": "point defect", "of": {"defect": "Cl on O's site", "site": ["O", "4e", 0.2369, 0.6278, 0.0099]}, "method": {"name": "DD-RSH-CAM supercell at one k-point, with the atoms held where r²SCAN left them after a search in PBEsol, and corrected for its size", "program": "VASP 6.6.1, with our DFT code for the band gap and the permittivities, and pydefect 0.10.1 for the correction", "known_error": "Seventeen donors' levels were 0.19 eV from measured ones on average, but the six deeper than 0.1 eV were 0.4 off and the worst 1.7."}, "notes": ["Only the nearest neighbours are listed, so longer bonds may be left out.", "In our tests on nine oxides of Zn, Cd or main-group metals, DD-RSH-CAM's gap was always wider than the measured one, by 0.7 eV on average. So this gap may be too wide, and levels may lie nearer one edge or both than is given.", "The remaining notes are on the crystal's structure and ground state.", "The gap in r²SCAN is typically 20 to 30% too narrow, by our tests."], "caution": "Some of these results are doubtful; see the notes after them.", "structure": {"cell": {"a": 7.075, "b": 7.32, "c": 15.417, "beta": 95.51}, "sites": [["Ca", "4e", 0.0289, 0.1246, 0.2527], ["Ca", "4e", 0.2601, 0.6266, 0.5998], ["Ca", "4e", 0.2632, 0.1218, 0.602], ["Si", "4e", 0.2306, 0.1584, 0.9075], ["Si", "4e", 0.2306, 0.5924, 0.9076], ["Si", "4e", 0.4434, 0.6238, 0.3015], ["O", "4e", 0.0346, 0.6392, 0.8494], ["O", "4e", 0.0358, 0.1124, 0.8479], ["O", "4e", 0.2337, 0.1223, 0.0092], ["O", "4e", 0.2369, 0.6278, 0.0099], ["O", "4e", 0.2725, 0.1242, 0.39], ["O", "4e", 0.2997, 0.6238, 0.2144], ["O", "4e", 0.3299, 0.1253, 0.201], ["O", "4e", 0.4063, 0.6967, 0.8644], ["O", "4e", 0.4076, 0.0556, 0.8642]], "relaxed_in": "r²SCAN", "starting_structure": "a measured one from the Crystallography Open Database"}, "values": {"host_band_gap_eV": 9.12, "stable_charges": [1, -1], "transition_levels": [{"charges": "+1/-1", "above_valence_band_eV": 6.81, "below_conduction_band_eV": 2.31}]}, "ground_state": {"method": "r²SCAN", "program": "our DFT code", "energy_above_hull_meV_per_atom": 0, "magnetic_order": "none"}, "notes_on_the_results": {"notes": ["Charges from +1 to −1 were calculated, in a supercell of 120 atoms whose images lie 10.2 Å apart. There, at one mean-value k-point, away from Γ, VASP relaxed 13 defect structures with PBEsol, and then, with r²SCAN, the best at each charge that the defect held. A relaxation stops, often at its first step in the second functional, once it is predicted to gain under 4 meV more in the first or 8 meV in the second, and that gain is counted. One that runs out of steps may have up to 50 meV left. The size correction (after Kumagai and Oba) uses a static permittivity of 6.8 to 7.3 by axis. Of three sites it is on the one that is lowest at a charge of +1, by 0.26 and 1.01 eV in PBEsol. Its other charges were started only there, and on another site its levels may differ. Of the nine sites that O has, only three were calculated.", "VASP then ran DD-RSH-CAM on three of the defect's structures and on the perfect cell, with the atoms held. Those are the states that were stable in r²SCAN or might become so, and the hybrid hasn't tested any other charge. The valence-band top is the perfect cell's highest level, moved by r²SCAN's step from its k-point to the true top, and the gap of 9.1 eV is DD-RSH-CAM's by our DFT code. DD-RSH-CAM's share of exact exchange falls from 100% at short range to 37% at long range, which is the inverse of the crystal's electronic permittivity, and is half way between at 0.3 Å.", "As the Fermi level rises through the gap, the defect's charge goes from +1 to −1. (+1/−1) lies 6.81 eV above the valence-band top and 2.31 eV below the conduction-band bottom. It takes more than one electron at once (negative U), and there the charge 0 lies 0.28 eV higher.", "Counting from the valence-band top, the study from r²SCAN's energies, in HSE06's gap of 6.7 eV, has (+1/−1) at 4.96 eV. That puts (+1/−1) 1.75 eV below HSE06's conduction-band bottom.", "At a charge of +1, it has 1 Si at 2.11 Å and 2 Ca at 2.58 to 2.69 Å, where O had 1 Si at 1.60 Å and 2 Ca at 2.27 to 2.31 Å, and lies 0.6 Å off the site. At a charge of −1, it has 3 Ca at 2.60 to 2.76 Å, 7 O at 2.65 to 3.06 Å and 3 Si at 2.66 to 2.97 Å, where O had 1 Si at 1.60 Å, 2 Ca at 2.27 to 2.31 Å and 2 O at 2.64 to 2.69 Å, and lies 1.7 Å off the site.", "At a charge of 0, DD-RSH-CAM leaves a force of 1.1 eV/Å, net of any in the perfect cell, on an atom of a localised state that misses being stable by 0.28 eV, so that state might gain up to some tenths of an eV by relaxing."]}, "run_times": {"this_property": ["Our DFT code, r²SCAN DFPT permittivity and Born charges with their ground state (60 atoms, 18 k-points, further k-points of its own for the field's response): 50 s on 16 vCPUs (AMD EPYC).", "Our DFT code, RPA@r²SCAN dielectric matrix at one q-point with its ground state (60 atoms, 2 k-points, 3,315 empty bands, 100 eV screening cutoff): 8.2 min on 16 vCPUs (AMD EPYC).", "Our DFT code, DD-RSH-CAM single point (60 atoms, 8 k-points): 3.6 min on 32 vCPUs (AMD EPYC).", "Our DFT code, DD-RSH-CAM's screened stand-in single point with band energies (60 atoms, 8 k-points, bands at 1 k-point): 3.6 min on 32 vCPUs (AMD EPYC).", "Our DFT code, r²SCAN single point (60 atoms, 18 k-points): 12 s on 16 vCPUs (AMD EPYC).", "Our DFT code, HSE06 single point with band energies (60 atoms, 8 k-points, bands at 1 k-point): 2.9 min on 32 vCPUs (AMD EPYC).", "Our DFT code, r²SCAN single point with band energies (60 atoms, 24 k-points, bands at 4 k-points): 21 s on 16 vCPUs (AMD EPYC).", "Our DFT code, r²SCAN DFPT Γ-point phonons, permittivity and Born charges with their ground state (60 atoms, 18 k-points, further k-points of its own for the field's response): 5.3 min on 16 vCPUs (AMD EPYC).", "pydefect, finite-size charge corrections, 14 runs: 2 to 4 s each on 4 vCPUs (AMD EPYC), summing to 39 s.", "Its runs, timed or not, include those on the perfect crystal, and the semilocal search for the defect's structures."]}}